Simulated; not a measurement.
{"formula": "BaAg10Ga2", "space_group": "Fmmm", "property": "Bader charges", "method": {"name": "r²SCAN, with Bader's analysis of the density", "program": "our DFT code", "known_error": "In our tests on over 100 crystals, our DFT code's and VASP's mean charges of an element differed by 0.01 e in the median, and by about 0.3 e at most, in perchlorates, where our DFT code's match a calculation with all the electrons."}, "notes": ["Sites are numbered by element in the order of the structure's list, and are given only where an element's atoms differ by 0.05 e or more.", "A Bader charge is not an oxidation state: in a salt it's usually smaller, and in an alloy it also counts how the atoms share the space.", "Our own script averages the atoms' charges, and gives any maximum of the density on a bond between two like atoms of a non-metal or metalloid to those atoms.", "Electrons between the atoms, as in an electride, count as an atom's unless the density has a maximum there."], "values": {"mean_charges_e": {"Ba": 1.29, "Ag": -0.15, "Ga": 0.11}, "charges_of_unlike_sites_e": {"Ag1": -0.14, "Ag2": -0.22, "Ag3": -0.09}, "mean_basin_volumes_Å3": {"Ba": 25.2, "Ag": 19.4, "Ga": 16.4}}, "structure": {"cell": {"a": 5.406, "b": 13.253, "c": 14.063}, "sites": [["Ba", "4a", 0, 0, 0], ["Ag", "8e", 0.25, 0.25, 0], ["Ag", "16m", 0, 0.1128, 0.3808], ["Ag", "16m", 0, 0.177, 0.1769], ["Ga", "8d", 0.25, 0, 0.25]], "relaxed_in": "r²SCAN", "starting_structure": "a calculated one from the Alexandria database"}, "ground_state": {"method": "r²SCAN", "program": "our DFT code", "energy_above_hull_meV_per_atom": 53, "magnetic_order": "none"}, "run_times": {"this_property": ["Our DFT code, r²SCAN single point with Bader charges (13 atoms, 375 k-points): 17 s on 16 vCPUs (AMD EPYC)."]}}